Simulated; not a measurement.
{"formula": "Sr2TeS", "space_group": "P4/mmm", "property": "band gap under pressure", "method": {"name": "r²SCAN+rVV10, from cells of slightly less and more volume with the shape and atoms relaxed, at 0 K", "program": "dft", "known_error": "In our tests of r²SCAN on nine mostly stiff crystals without moments, the gap's dE/d ln V was on average 1.0 eV from the measured one and its dE/dP 7 meV per GPa, though a soft crystal's error per GPa can be many times that."}, "notes": ["The slopes leave out spin–orbit coupling, which can change them.", "The remaining notes are on the crystal's structure and ground state.", "The gap in r²SCAN+rVV10 is typically 20 to 30% too narrow, by our tests.", "With spin–orbit coupling a gap in r²SCAN+rVV10 is usually too narrow, so it needn't be nearer the real one than the gap without."], "structure": {"cell": {"a": 4.51, "c": 6.38}, "sites": [["Sr", "1a", 0, 0, 0], ["Sr", "1d", 0.5, 0.5, 0.5], ["Te", "1b", 0, 0, 0.5], ["S", "1c", 0.5, 0.5, 0]], "relaxed_in": "r²SCAN+rVV10", "starting_structure": "a calculated one from the Open Quantum Materials Database"}, "values": {"gap_slope_with_pressure_meV_per_GPa": -59.0, "gap_slope_with_log_volume_eV": 2.53, "least_direct_gap_slope_with_log_volume_eV": 2.53, "hydrostatic_bulk_modulus_GPa": 42.9}, "ground_state": {"method": "r²SCAN+rVV10", "program": "dft", "energy_above_hull_meV_per_atom": 106, "band_gap_eV": 2.29, "band_gap_with_spin_orbit_eV": 2.08, "magnetic_order": "none"}, "notes_on_the_results": {"notes": ["With 2% less and more volume (steps of 0.02 in ln V), and the shape and atoms relaxed, the pressure changes by +0.89 and −0.82 GPa, which is a bulk modulus of 42.9 GPa. Each 1% of volume changes a by 0.33% and c by 0.33%.", "The r²SCAN+rVV10 gap changes by −53 meV when squeezed and by +49 meV when stretched, so dE/d ln V is 2.53 eV and dE/dP is −59.0 meV per GPa.", "The gap stays direct, so the least direct gap has nearly the same slope."]}, "run_times": {"this_property": ["r²SCAN+rVV10 relaxation in a fixed cell, 5 runs (4 atoms, 256 k-points, 1 step): 11 to 14 s each on 4 vCPUs (Intel Xeon), summing to 62 s.", "r²SCAN+rVV10 single point with band energies, 3 runs (4 atoms, bands at 42 k-points): from 9 s (72 k-points) to 10 s (64 k-points) on 4 vCPUs (Intel Xeon), summing to 29 s.", "Together these used 6.1 vCPU-minutes."]}}